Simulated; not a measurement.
{"formula": "LaRh2Ga2", "space_group": "P4/nmm", "property": "relaxed structure and formation energy", "method": {"name": "r²SCAN", "program": "dft", "known_error": "On alloys and other crystals with few anions or none in our tests, it missed measured formation enthalpies by 0.05 eV per atom and volumes by 1.5% on average. Its competing phases and elements may have used one too. Put on one zero, their energies agreed within 0.13 meV per atom in nine of ten, but about one magnetic run in fifty ended in another state."}, "notes": ["A learned potential took the relaxation's first steps, and DFT finished it. No distortion of lower symmetry was looked for, except any that an order of spins or orbitals brings, so the crystal may be unstable against one.", "The hull is built from a list of measured and predicted phases of these elements, in the same method. Most of those were relaxed by a learned potential and then loosely by DFT, which in a few left the potential's cell as it was.", "In our tests the cohesive energies of 22 transition metals missed by 0.4 eV per atom on average, and a compound carries its elements' errors in proportion.", "The states at the Fermi level are averaged over about 0.1 eV.", "A label such as Rh1 counts that element's sites, in the structure's order.", "The formation energy is relative to double hcp La, fcc Rh and α-Ga."], "values": {"formation_energy_eV_per_atom": -0.887, "energy_above_hull_meV_per_atom": 12, "cohesive_energy_eV_per_atom": 4.99, "band_gap_eV": 0.0, "states_at_fermi_level_per_eV_per_atom": 0.46, "unenhanced_sommerfeld_coefficient_mJ_per_K2_per_mol_of_atoms": 1.08, "density_g_per_cm3": 8.54, "volume_Å3_per_atom": 18.82, "magnetic_order": "none", "dimensions_of_bonding": 3, "is_polar": false, "nearest_neighbours_Å": {"Rh–Ga": 2.49, "La–Rh": 3.23}, "neighbours": {"La": "8 Rh (4 at 3.23 and 4 at 3.35 Å) and 8 Ga (4 at 3.28 and 4 at 3.39 Å)", "Rh1": "4 Ga at 2.49 Å, 4 Rh at 3.06 Å and 4 La at 3.23 Å [distorted cuboctahedron]", "Rh2": "5 Ga (4 at 2.51 and 1 at 2.52 Å) and 4 La at 3.35 Å", "Ga1": "4 Rh at 2.51 Å, 4 Ga at 3.06 Å and 4 La at 3.39 Å", "Ga2": "5 Rh (4 at 2.49 and 1 at 2.52 Å) and 4 La at 3.28 Å"}, "lowest_mixture_of_other_formulas": [{"formula": "LaRh3Ga2", "space_group": "P6/mmm", "share_of_atoms": 0.48, "formation_energy_eV_per_atom": -0.872, "structure_is_from": "the Materials Project"}, {"formula": "La2Rh3Ga5", "space_group": "Ibam", "share_of_atoms": 0.4, "formation_energy_eV_per_atom": -0.862, "structure_is_from": "Alexandria"}, {"formula": "LaRhGa", "space_group": "Pnma", "share_of_atoms": 0.12, "formation_energy_eV_per_atom": -0.883, "structure_is_by_analogy": true}], "energy_above_that_mixture_meV_per_atom": -18}, "structure": {"origin_choice": 2, "cell": {"a": 4.334, "c": 10.019}, "sites": [["La", "2c", 0.25, 0.25, 0.2392], ["Rh", "2a", 0.75, 0.25, 0], ["Rh", "2c", 0.25, 0.25, 0.6266], ["Ga", "2b", 0.75, 0.25, 0.5], ["Ga", "2c", 0.25, 0.25, 0.8776]], "relaxed_in": "r²SCAN", "before_relaxation": {"source": "a calculated one from the Open Quantum Materials Database", "space_group": "P4/nmm", "origin_choice": 2, "cell": {"a": 4.361, "c": 10.069}, "sites": [["La", "2c", 0.25, 0.25, 0.2389], ["Rh", "2a", 0.75, 0.25, 0], ["Rh", "2c", 0.25, 0.25, 0.6271], ["Ga", "2b", 0.75, 0.25, 0.5], ["Ga", "2c", 0.25, 0.25, 0.8765]]}}, "notes_on_the_results": {"notes": ["The crystal lies 12 meV per atom above another structure of this formula, one from OQMD in space group I4/mmm. That structure has a formation energy of −0.900 eV per atom and 18.8 Å³ per atom, and is listed with 5 atoms in its primitive cell. On its own mesh of k-points, that structure's gap is zero in r²SCAN.", "No lower state came from starting with parallel or opposed spins."]}, "run_times": {"relaxation_and_ground_state": ["r²SCAN single point, 8 runs (10 atoms): from 11 s (192 k-points, light settings) to 33 s (192 k-points, spin-polarised, light settings) on 4 vCPUs (AMD EPYC), summing to 2.5 min.", "r²SCAN single point, 4 runs (20 atoms, spin-polarised, light settings): from 11 s (98 k-points) to 23 s (96 k-points) on 16 vCPUs (AMD EPYC), summing to 66 s.", "r²SCAN relaxation (10 atoms, 196 k-points, 4 steps): 16 s on 4 vCPUs (AMD EPYC).", "r²SCAN relaxation (10 atoms, 486 k-points, 4 steps): 8 s on 16 vCPUs (AMD EPYC).", "r²SCAN single point with band energies (10 atoms, 256 k-points, bands at 126 k-points): 9 s on 16 vCPUs (AMD EPYC).", "Together these used 33 vCPU-minutes."]}}